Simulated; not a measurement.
{"formula": "NiMn2O4", "space_group": "Fdd2", "property": "Bader charges", "method": {"name": "r²SCAN+U (U = 2.4 eV on Ni and 1.7 eV on Mn), with Bader's analysis of the density", "program": "our DFT code", "known_error": "In our tests on over 100 crystals, our DFT code's and VASP's mean charges of an element differed by 0.01 e in the median, and by about 0.3 e at most, in perchlorates, where our DFT code's match a calculation with all the electrons."}, "notes": ["A Bader charge is not an oxidation state: in a salt it's usually smaller, and in an alloy it also counts how the atoms share the space.", "Our own script averages the atoms' charges, and gives any maximum of the density on a bond between two like atoms of a non-metal or metalloid to those atoms.", "The remaining notes are on the crystal's structure and ground state.", "In our tests on oxides, the gap in r²SCAN with a U missed measured ones by 0.5 eV on average, and was about as often too wide as too narrow.", "r²SCAN+U can choose the wrong magnetic order, or give one to a crystal that really has none."], "structure": {"cell": {"a": 8.3, "b": 9.401, "c": 7.722}, "sites": [["Ni", "8a", 0, 0, 0], ["Mn", "16b", 0.1168, 0.127, 0.6083], ["O", "16b", 0.0999, 0.115, 0.3593], ["O", "16b", 0.1152, 0.3798, 0.1059]], "relaxed_in": "r²SCAN+U (U = 2.4 eV on Ni and 1.7 eV on Mn)", "starting_structure": "a calculated one from the Materials Project"}, "values": {"mean_charges_e": {"Ni": 1.35, "Mn": 1.8, "O": -1.24}, "mean_basin_volumes_Å3": {"Ni": 10.9, "Mn": 7.9, "O": 12.2}}, "ground_state": {"method": "r²SCAN+U", "program": "our DFT code", "energy_above_hull_meV_per_atom": 68, "magnetic_order": "antiferromagnetic"}, "notes_on_the_results": {"notes": ["The remaining notes are on the crystal's structure and ground state.", "The crystal lies 68 meV per atom above another structure of this formula, one built by analogy with a form of NiAl₂O₄, in space group P4_122."]}, "run_times": {"this_property": ["Our DFT code, r²SCAN+U single point with Bader charges (14 atoms, 256 k-points, spin-polarised): 56 s on 16 vCPUs (Intel Xeon)."]}}